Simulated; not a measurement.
{"formula": "Y2IrSi2", "space_group": "C2/m", "property": "magnetic moments under pressure", "method": {"name": "r²SCAN, from cells of slightly less and more volume with the shape and atoms relaxed, at 0 K", "program": "dft", "known_error": "In our tests of r²SCAN on three strongly magnetic metals, the net moment's fall with pressure was within 12% of the measured one in two of them, but three times too small in YFe₂, and in 29 crystals whose d ln m/d ln V was 1 or more, another meta-GGA found no magnetic order in half, and typically differed by a factor of two in the rest."}, "notes": ["The values leave out spin–orbit coupling.", "The remaining notes are on the crystal's structure and ground state.", "r²SCAN can give a metal moments that are too large, or that the real one lacks, and can choose the wrong order."], "values": {"log_moment_slope_with_log_volume": 0.23, "hydrostatic_bulk_modulus_GPa": 115}, "structure": {"cell": {"a": 10.656, "b": 4.197, "c": 10.041, "beta": 119.28}, "sites": [["Y", "4i", 0.0067, 0, 0.1793], ["Y", "4i", 0.1854, 0, 0.6041], ["Ir", "4i", 0.2725, 0, 0.1223], ["Si", "4i", 0.3556, 0, 0.9346], ["Si", "4i", 0.4951, 0, 0.6251]], "relaxed_in": "r²SCAN", "starting_structure": "a calculated one, made by putting other elements into a structure from the Materials Project or the Crystallography Open Database and relaxing it with the learned potential PET-OMat"}, "ground_state": {"method": "r²SCAN", "program": "dft", "energy_above_hull_meV_per_atom": 0, "magnetic_order": "ferromagnetic"}, "notes_on_the_results": {"notes": ["With 2% less and more volume (steps of 0.02 in ln V), and the shape and atoms relaxed, in the same magnetic order, the pressure changes by +2.42 and −2.19 GPa, which is a bulk modulus of 115 GPa. Each 1% of volume changes a by 0.40%, b by 0.26% and c by 0.34%, and the angles too.", "The integral of the spin density's size, which is 0.15 μB per atom, changes by −0.48% when squeezed and by +0.42% when stretched, so d ln m/d ln V is 0.23. The net moment changes by −0.006 and +0.006 μB per formula unit."]}, "run_times": {"this_property": ["r²SCAN relaxation in a fixed cell, 7 runs (10 atoms, 480 k-points, spin-polarised): from 35 s (3 steps) to 70 s (5 steps) on 16 vCPUs (AMD EPYC), summing to 5.7 min."]}}